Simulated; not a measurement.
{"formula": "Rb3PaNp3S8", "space_group": "R-3m", "property": "refractive index and optical absorption", "method": {"name": "r²SCAN+rVV10 by independent particles, moved to HSE06's gap, without excitons, local fields, phonons or spin–orbit coupling", "program": "dft", "known_error": "We have no test on magnets, and in our tests on 54 other crystals with direct gaps over 1.2 eV, it missed the refractive index measured below the gap by 3% on average."}, "notes": ["Spin–orbit coupling, which is left out, splits a partly filled f shell, and may change the gap and this spectrum markedly.", "The onsets share the error of HSE06's gap. We have no test on such magnets, and in our tests on four magnetic dioxides of actinides HSE06 missed the measured gap by 0.3 eV on average.", "The remaining notes are on the crystal's structure and ground state.", "Few compounds of Pa have been made, so a missing competing phase is likelier than usual.", "A partly filled 5f shell has several states in r²SCAN, and a calculation can end in one that is up to 0.1 eV per atom above the lowest, with another gap and another ranking of the magnetic orders.", "The ground state's moments on protactinium and neptunium are the spins alone, without the orbital moments that spin–orbit coupling brings. The real moments on protactinium and neptunium, and their order, may be quite different, or they may vanish.", "r²SCAN puts the filled 5f levels of protactinium and neptunium too high and the empty ones too low, so the real gap may be much wider than r²SCAN's.", "r²SCAN+rVV10 can choose the wrong magnetic order, or give one to a crystal that really has none."], "caution": "Some of these results are doubtful; see the notes after them.", "values": {"refractive_index_at_long_wavelengths": 2.33, "electronic_permittivity": 5.43, "refractive_index_at_589_nm": 2.75, "refractive_index_at_589_nm_by_polarisation": {"across c": 3.02, "along c": 2.11}, "birefringence_at_long_wavelengths": 0.402, "birefringence_at_589_nm": 0.909, "abbe_number": null, "onset_of_direct_absorption_at_1_per_μm_eV": 1.62, "onset_above_band_gap_eV": 0.21, "onset_of_direct_absorption_at_10_per_μm_eV": 2.14, "direct_absorption_at_589_nm_per_μm": 6.3, "efficiency_of_an_ideal_solar_cell_0.5_μm_thick_by_direct_absorption_percent": 26.9}, "structure": {"cell": {"a": 8.267, "c": 23.036}, "sites": [["Rb", "9d", 0.5, 0, 0.5], ["Pa", "3a", 0, 0, 0], ["Np", "9e", 0.5, 0, 0], ["S", "6c", 0, 0, 0.2684], ["S", "18h", 0.1627, 0.8373, 0.0636]], "relaxed_in": "r²SCAN+rVV10", "starting_structure": "a calculated one from the Alexandria database"}, "ground_state": {"method": "r²SCAN+rVV10", "program": "dft", "energy_above_hull_meV_per_atom": 12, "magnetic_order": "ferromagnetic", "kind_of_order_is_decided_in_this_method": false}, "notes_on_the_results": {"notes": ["Every transition is moved up by 1.11 eV, which makes the least direct gap 1.41 eV, as in HSE06. That is also its band gap.", "The transition across r²SCAN+rVV10's least direct gap, at Γ, is weak: its Kane energy 2|p|²/m is 0.02 eV, as a mean over polarisations (0.00 across c and 0.05 along c). The first transition at that point whose mean Kane energy is 1 eV or more lies 1.70 eV higher.", "The polarisations' onsets lie close together: their spread, from where one reaches 1 per μm to where all do, is 0.02 eV.", "Up to 8 eV, the mean ε₂, smoothed by 0.1 eV, has peaks of 4.6 at 2.7 eV, 5.3 at 5.5 eV and 5.0 at 6.4 eV.", "Light of 589 nm lies above the direct gap, so the index there is the real part of a complex one, which we haven't tested and which can change fast with the wavelength. The mean index rises by 0.2234 from 656 to 486 nm, for an Abbe number of 7.9, which doesn't count, since the crystal absorbs at or near those wavelengths.", "Sunlight (AM1.5G) offers 32.6 mA/cm² above the band gap of 1.41 eV, of which a film 500 nm thick on a mirror, with no reflection at its front, absorbs 26.5. With only the radiative loss of a perfect absorber with that gap, a film's efficiency would be 26.9%. That is as uncertain as the absorption near the edge.", "The shift exceeds the gap that it corrects, so the strength of the absorption near the edge is uncertain. Where that absorption is strong, the index is uncertain too, even at long wavelengths. In a magnet one shift for all transitions is crude, and those within an ion's own shell, which colour many such crystals, are missing. With Pa and Np, spin–orbit coupling could lower the edge by anything from almost nothing to about 1.2 eV, and no value from this spectrum is corrected for that. If p, d or f levels of Pa and Np form a band edge, spin–orbit coupling mixes them, which can brighten a weak or forbidden transition, though not one that parity forbids. r²SCAN+rVV10 misplaces the f levels of Pa and Np, so the transitions from or to them are unreliable.", "The remaining notes are on the crystal's structure and ground state.", "The magnetic order is undecided, since the lowest states are too close to rank with confidence.", "The gap depends on the order: in r²SCAN+rVV10 and on the same k-points, another state, with opposed spins and no net moment, has a gap that is 0.12 eV wider."]}, "run_times": {"this_property": ["HSE06 single point with band energies, 2 runs (15 atoms, 16 k-points, bands at 3 k-points, spin-polarised): 5.9 to 8.1 min each on 16 vCPUs (Intel Xeon).", "PBEsol+U single point, with its SCF unconverged (15 atoms, 9 k-points, spin-polarised): 45 s on 4 vCPUs (Intel Xeon).", "PBEsol+U single point, 2 runs (15 atoms, 9 k-points, spin-polarised): 80 s to 3.8 min each on 4 vCPUs (Intel Xeon).", "PBEsol+U search for the lowest filling of the orbitals (15 atoms, 9 k-points, spin-polarised, light settings): 3.5 min on 4 vCPUs (Intel Xeon).", "r²SCAN+rVV10 single point with independent-particle optics, 2 runs (15 atoms, 98 k-points, spin-polarised): 3.7 min (1 k-point for the optics, 68 empty bands) and 5.6 min (128 empty bands, k·p interpolation between the k-points) on 16 vCPUs.", "Together these used 6.8 vCPU-hours."]}}